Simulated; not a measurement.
{"formula": "ZnSb2O6", "space_group": "P4_2/mnm", "property": "relaxed structure and ground state", "method": {"name": "r²SCAN+rVV10", "program": "dft", "spin_orbit_shift_from": {"band gap": "r²SCAN+rVV10+SOC", "formation energy": "r²SCAN+rVV10+SOC"}, "in_general": "The crystal is relaxed with density functional theory in a plane-wave PAW code, using r²SCAN+rVV10, with spin. That is r²SCAN, a meta-GGA functional, with the nonlocal rVV10 term for dispersion forces. DFT starts from a learned potential's guess (PET-MAD or PET-OMat) where that lies near the starting structure, and from the starting structure too where the guess goes far. A few collinear magnetic orders are tried wherever a moment survives, and the relaxation keeps the starting symmetry unless such an order lowers it. All this is at 0 K, for perfectly ordered crystals, without zero-point energy, spin–orbit coupling or a Hubbard U."}, "structure": {"cell": {"a": 4.666, "c": 9.285}, "sites": [["Zn", "2a", 0, 0, 0], ["Sb", "4e", 0, 0, 0.3323], ["O", "4f", 0.3105, 0.3105, 0], ["O", "8j", 0.3008, 0.3008, 0.327]], "relaxed_in": "r²SCAN+rVV10", "starting_structure": "a measured one from the Crystallography Open Database", "before_relaxation": {"space_group": "P4_2/mnm", "cell": {"a": 4.664, "c": 9.263}, "sites": [["Zn", "2a", 0, 0, 0], ["Sb", "4e", 0, 0, 0.3322], ["O", "4f", 0.315, 0.315, 0], ["O", "8j", 0.304, 0.304, 0.325]]}}, "values": {"volume_Å3_per_atom": 11.23, "density_g_per_cm3": 6.65, "formation_energy_eV_per_atom": -1.674, "cohesive_energy_eV_per_atom": 4.38, "band_gap_eV": 1.67, "least_direct_gap_eV": 1.72, "formation_energy_with_spin_orbit_eV_per_atom": -1.664, "band_gap_with_spin_orbit_eV": 1.67, "magnetic_order": "none"}, "measured": ["Measured at an unlisted temperature: a = 4.664 Å and c = 9.263 Å (Ercit et al., The Canadian Mineralogist, 2002; COD 9004697). The relaxed volume is 0.3% larger. In the measured cell, the relaxed fractional coordinates put every atom within 0.03 Å of its measured place."], "notes_on_the_results": {"notes": ["Relaxed ZnSb₂O₆: space group P4_2/mnm, 18 atoms in the primitive cell, 11.23 Å³ per atom, 6.65 g/cm³", "Neighbours: Zn has 6 O (2 at 2.05 and 4 at 2.08 Å) [ZnO₆ octahedron, angles 79 to 101°]. Sb has 6 O (2 at 1.98, 2 at 1.99 and 2 at 2.00 Å) [SbO₆ octahedron, angles 78 to 100°]. O1 has 2 Sb at 2.00 Å and 1 Zn at 2.05 Å. O2 has 2 Sb at 1.98 and 1.99 Å and 1 Zn at 2.08 Å. The shortest Zn–Sb distance is 3.09 Å and Sb–Sb 3.11 Å.", "Formation energy: −1.674 eV per atom, from hcp Zn (space group P6_3/mmc), rhombohedral Sb (space group R-3m) and O₂ molecules.", "Magnetism: no moments survive from a start with parallel spins.", "Band gap (r²SCAN+rVV10): 1.67 eV, indirect, from a point near k = (0.43, 0, 0) to Γ. The least direct gap is 1.72 eV, at Γ. Here k is in the reciprocal axes of the conventional cell.", "Band gap in r²SCAN+rVV10, with spin–orbit coupling: 1.67 eV, against 1.67 eV without it. With it the least direct gap is 1.73 eV.", "In r²SCAN+rVV10 the coupling raises the formation energy by 0.010 eV per atom, to −1.664."]}, "run_times": {"this_calculation": ["r²SCAN+rVV10 single point, 3 runs (18 atoms): from 6 s (36 k-points) to 15 s (192 k-points) on 4 vCPUs, summing to 30 s.", "r²SCAN+rVV10 relaxation (18 atoms, 75 k-points, 6 steps): 5 s on 16 vCPUs (AMD EPYC).", "r²SCAN+rVV10 single point with band energies (18 atoms, 75 k-points, bands at 59 k-points): 5 s on 16 vCPUs (AMD EPYC).", "r²SCAN+rVV10 single point with band energies (18 atoms, 75 k-points, bands at 15 k-points): 9 s on 4 vCPUs (Intel Xeon).", "r²SCAN+rVV10+SOC single point with band energies (18 atoms, 36 k-points, bands at 10 k-points): 7 s on 16 vCPUs (AMD EPYC).", "Together these used 7.1 vCPU-minutes."]}}